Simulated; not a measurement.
{"formula": "Li2PuI6", "space_group": "P-31m", "property": "altermagnetism and spin splitting", "method": {"name": "r²SCAN+rVV10", "program": "dft", "known_error": "Its classing of a given order agreed with a second analysis for all 137 antiferromagnets in our tests, so it is as sure as the calculated order and structure."}, "notes": ["The values leave out spin–orbit coupling.", "The remaining notes are on the crystal's structure and ground state.", "A partly filled 5f shell has several states in r²SCAN, and a calculation can end in one that is up to 0.1 eV per atom above the lowest, with another gap and another ranking of the magnetic orders.", "The moments on plutonium are the spins alone, without the orbital moment, which opposes the spin and is usually as large or larger. The real moments on plutonium, and their order, may be quite different, or they may vanish.", "r²SCAN puts the filled 5f levels of plutonium too high and the empty ones too low, so the real gap may be much wider than r²SCAN's, as it was by 1.5 to 2 eV in our tests of three dioxides.", "r²SCAN+rVV10 can choose the wrong magnetic order, or give one to a crystal that really has none."], "caution": "The crystal's structure or ground state is in some doubt; see the notes after the results.", "structure": {"cell": {"a": 7.348, "c": 6.873}, "sites": [["Li", "2c", "1/3", "2/3", 0], ["Pu", "1a", 0, 0, 0], ["I", "6k", 0.3347, 0, 0.2491]], "relaxed_in": "r²SCAN+rVV10", "starting_structure": "a calculated one, made by putting other elements into a structure from the Materials Project or the Crystallography Open Database and relaxing it with the learned potential PET-OMat"}, "values": {"is_altermagnet": false, "largest_spin_moment_within_a_sphere_μB": 4.33}, "ground_state": {"method": "r²SCAN+rVV10", "program": "dft", "energy_above_hull_meV_per_atom": 4, "magnetic_order": "antiferromagnetic"}, "notes_on_the_results": {"notes": ["In the calculated order, spins are opposed in all of the Pu–Pu pairs at 6.87 Å and in 2/3 at 7.35 Å. The real crystal's pattern can be another.", "It isn't an altermagnet, since a translation takes one spin's atoms to the other's, which makes the two spins' bands the same at every k-point. None of the orders that were searched is one.", "The remaining notes are on the crystal's structure and ground state.", "In its magnetic order, a distortion strains the crystal by up to 1.0% and shifts atoms by up to 0.03 Å, which is averaged out in the structure that is given."]}}